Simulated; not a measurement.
{"title": "The residual resistivity of Ta2N (anti-CdI2 type) with Ti on sites of Ta, 3.0 for each 100 of all its sites, which is 5% of its Ta sites", "composition, at.%": {"Ta": 63.6, "N": 33.3, "Ti": 3.0}, "the perfect crystal": "Ta2N (anti-CdI2 type), P-3m1 (164)", "series": ["The residual resistivity of Ta2N (anti-CdI2 type) with Ti on sites of Ta", "The residual resistivity of Ta2N (anti-CdI2 type) with defects, about 3 for each 100 of all the crystal's sites", "The residual resistivity of nitrides with Ti on sites of the other element, about 3 for each 100 of all the crystal's sites"], "method": "The Kubo–Greenwood formula, summed by our own script on the levels and velocities of plane-wave PAW DFT in VASP 6.6.1, in r²SCAN, PBEsol and LDA, all on structures that PBEsol relaxed at 520 eV on 2×2×2 k-points. Each method has one self-consistent run on each cell, on 8 other inequivalent k-points, at 400 eV, with a Gaussian smearing of 0.1 eV and the PBE PAW datasets N, Ti_pv and Ta. The runs have no spin, and no moments were tried. A periodic cell conducts perfectly by itself, so each one's conductivity, as a mean over directions, was summed with an added scattering rate η of 0.1 to 0.5 eV (a Lorentzian's half width), and fitted to 1/(ρ + aη) + cη. The result is the cells' mean ρ, and the extrapolation is our own. The atoms are at rest, so it leaves out phonons, as well as grain boundaries, surfaces, spin–orbit coupling and localisation beyond the cell.", "structures found by": "Three supercells of different shapes each had 132 Ta and 66 N sites. In each, 6 random Ta atoms were replaced by Ti. Each cell was shaken and relaxed on the learned potential PET-MAD, and PBEsol then relaxed its atoms and its cell. The disorder is frozen in, and wasn't annealed. We didn't calculate whether the crystal would hold so much, or would hold it in this form, so a real film may instead have other defects, clusters or a second phase.", "our tests": "We compared about 680 of our results with about 3 defects for each 100 sites, in PBEsol, with the dilute limit by another method and program, which they needn't match exactly. In hosts with ample carriers, about 530 defects with no spin gave a median of 0.99 times that limit, with four fifths between 0.78 and 1.22 times, and all between 0.3 and 2.5. Another 70 weak scatterers, whose limit is under 5 µΩ·cm, gave 0.8 to 2.3 times, and 34 that were run with spin 0.2 to 1.9. In semimetals and other hosts with few carriers, 46 gave 0.1 to 3.3 times. That leaves out the cases that we call unresolved and ten whose guests lay in another place, and no larger amount was compared. The functionals share these errors, so their spread is no bound on them.", "lab check": "This method narrowly passed its lab check on crystals. r²SCAN (or PBEsol, for three with moments) was off by a factor of 1.32 on average, where our limit for passing is 1.35, against the measured residual resistivities of 21 crystals with 2 to 26% of vacancies or solutes. It gave 0.6 to 1.3 times the measured value, but 3.5 times for one nitride whose perfect crystal is unstable. It put in the right order all ten pairs that differ only in amount, and whose measured values differ by over 20%. None had interstitials or exchanged atoms, and none was of NiAl, TiN, Ru, Mo, Rh or Ir.", "doubts": ["The perfect crystal should give zero, but gives 1.1 µΩ·cm in r²SCAN, 1.0 µΩ·cm in PBEsol and 1.0 µΩ·cm in LDA, as the fit can take low transitions between a crystal's own bands for scattering. This value may be too high by about as much.", "Some of these results are doubtful; see the notes after them."], "the methods' range, as % of their mean": 5, "each element's rough share of the states at the Fermi level within the atoms' spheres, in r²SCAN, %": {"Ta": 90, "N": 5, "Ti": 5}, "the first cell": {"vectors, Å": [[6.152, -5.32, 9.621], [9.219, 10.652, 0.012], [-7.68, 7.999, 9.626]], "atoms, Å": [["N", -7.67, 8.0, 9.62], ["N", -1.54, 2.67, 4.82], ["N", -1.53, 2.67, 9.63], ["N", -1.53, 2.68, 14.44], ["N", -3.07, 5.37, 9.64], ["N", -3.06, 5.34, 14.44], ["N", -4.58, 7.99, 9.64], ["N", 4.62, -2.65, 9.62], ["N", 3.08, 0.0, 4.81], ["N", 3.08, 0.01, 9.62], ["N", 3.08, 0.01, 14.44], ["N", 1.54, 2.66, 4.81], ["N", 1.54, 2.67, 9.63], ["N", 1.54, 2.71, 14.46], ["N", 0.0, 5.33, 4.82], ["N", 0.0, 5.34, 9.63], ["N", 0.03, 5.33, 14.45], ["N", -1.57, 7.99, 9.65], ["N", -1.52, 8.0, 14.44], ["N", -3.07, 10.66, 9.63], ["N", 7.7, -2.66, 9.62], ["N", 6.15, 0.01, 9.62], ["N", 4.62, 2.66, 4.8], ["N", 4.61, 2.67, 9.63], ["N", 4.61, 2.68, 14.45], ["N", 3.08, 5.34, 4.82], ["N", 3.08, 5.34, 9.63], ["N", 3.06, 5.35, 14.47], ["N", 1.54, 8.0, 4.82], ["N", 1.55, 8.0, 9.63], ["N", 1.57, 7.98, 14.46], ["N", -0.01, 10.7, 9.65], ["N", -1.51, 13.31, 9.65], ["N", 9.23, -0.01, 9.62], ["N", 0.01, 10.66, 14.44], ["N", 7.69, 2.67, 9.63], ["N", 6.18, 5.35, 4.8], ["N", 6.15, 5.33, 9.63], ["N", 6.15, 5.34, 14.45], ["N", 4.61, 8.02, 4.83], ["N", 4.61, 8.0, 9.63], ["N", 4.59, 7.98, 14.46], ["N", 3.1, 10.64, 4.84], ["N", 3.08, 10.66, 9.63], ["N", 3.07, 10.66, 14.44], ["N", 1.51, 13.31, 9.65], ["N", 0.0, 15.98, 9.64], ["N", 10.77, 2.66, 9.63], ["N", 9.19, 5.34, 4.8], ["N", 9.22, 5.33, 9.63], ["N", 7.68, 7.96, 4.8], ["N", 7.68, 8.0, 9.63], ["N", 7.69, 8.0, 14.45], ["N", 6.12, 10.64, 4.84], ["N", 6.15, 10.66, 9.63], ["N", 6.15, 10.66, 14.45], ["N", 4.61, 13.32, 4.83], ["N", 4.61, 13.32, 9.64], ["N", 4.61, 13.33, 14.44], ["N", 3.07, 15.99, 9.65], ["N", 12.3, 5.33, 9.63], ["N", 10.76, 7.99, 4.81], ["N", 10.76, 8.0, 9.63], ["N", 9.22, 10.65, 4.82], ["N", 9.22, 10.66, 9.63], ["N", 9.23, 10.67, 14.45], ["Ti", -3.07, 7.11, 10.8], ["Ti", 1.54, 4.46, 15.62], ["Ti", 3.07, 7.1, 15.62], ["Ti", 0.0, 12.44, 10.81], ["Ti", 7.69, 6.22, 3.64], ["Ti", 4.61, 9.76, 6.0], ["Ta", 0.0, 1.77, 1.22], ["Ta", 1.55, 0.89, 3.58], ["Ta", -1.54, 4.44, 6.04], ["Ta", 0.01, 3.57, 8.4], ["Ta", -1.55, 4.45, 10.85], ["Ta", 0.02, 3.57, 13.22], ["Ta", -1.52, 4.45, 15.66], ["Ta", 0.02, 3.57, 18.02], ["Ta", -1.51, 6.22, 13.21], ["Ta", 4.61, -0.89, 6.03], ["Ta", 6.16, -1.77, 8.4], ["Ta", -4.61, 9.76, 10.85], ["Ta", 4.62, 0.89, 3.58], ["Ta", 4.61, -0.88, 10.85], ["Ta", 0.01, 3.56, 3.59], ["Ta", 3.08, 1.77, 6.03], ["Ta", 4.62, 0.9, 8.4], ["Ta", 3.07, 1.78, 10.85], ["Ta", 4.62, 0.91, 13.22], ["Ta", 3.07, 1.79, 15.66], ["Ta", -1.53, 6.23, 8.41], ["Ta", 1.54, 4.44, 6.04], ["Ta", 3.08, 3.56, 8.4], ["Ta", 1.53, 4.44, 10.85], ["Ta", 3.08, 3.57, 13.23], ["Ta", -3.06, 8.89, 8.4], ["Ta", 0.0, 7.11, 6.05], ["Ta", 1.54, 6.23, 8.41], ["Ta", -0.01, 7.11, 10.85], ["Ta", 1.56, 6.23, 13.22], ["Ta", 0.01, 7.1, 15.66], ["Ta", 1.55, 6.23, 18.01], ["Ta", -1.53, 9.77, 10.85], ["Ta", 0.02, 8.89, 13.21], ["Ta", 6.15, 1.77, 6.03], ["Ta", 7.7, 0.9, 8.4], ["Ta", 4.61, 4.44, 1.23], ["Ta", 6.16, 3.57, 3.58], ["Ta", 7.69, -0.89, 10.85], ["Ta", 3.08, 3.56, 3.59], ["Ta", 6.15, 1.78, 10.85], ["Ta", 1.55, 6.22, 3.59], ["Ta", 4.61, 4.44, 6.03], ["Ta", 6.16, 3.56, 8.4], ["Ta", 4.61, 4.44, 10.85], ["Ta", 6.16, 3.57, 13.22], ["Ta", 4.6, 4.46, 15.67], ["Ta", 0.0, 8.89, 8.43], ["Ta", 3.08, 7.11, 6.04], ["Ta", 4.62, 6.23, 8.4], ["Ta", 3.07, 7.11, 10.85], ["Ta", 4.62, 6.23, 13.23], ["Ta", -1.53, 11.55, 8.4], ["Ta", 1.54, 9.77, 6.05], ["Ta", 3.08, 8.89, 8.4], ["Ta", 1.53, 9.78, 10.85], ["Ta", 3.08, 8.88, 13.22], ["Ta", 1.54, 9.76, 15.67], ["Ta", 3.09, 8.89, 18.03], ["Ta", 1.55, 11.56, 13.21], ["Ta", 6.14, 7.09, 1.24], ["Ta", 9.22, 1.78, 10.85], ["Ta", 4.63, 6.22, 3.59], ["Ta", 7.68, 4.44, 6.04], ["Ta", 9.23, 3.56, 8.41], ["Ta", 7.68, 4.44, 10.85], ["Ta", 3.09, 8.88, 3.6], ["Ta", 6.14, 7.1, 6.03], ["Ta", 7.69, 6.22, 8.4], ["Ta", 6.14, 7.11, 10.86], ["Ta", 7.7, 6.22, 13.23], ["Ta", 6.14, 7.11, 15.67], ["Ta", 1.54, 11.55, 8.41], ["Ta", 6.15, 8.89, 8.4], ["Ta", 4.6, 9.77, 10.86], ["Ta", 6.15, 8.88, 13.23], ["Ta", 4.61, 9.77, 15.67], ["Ta", 0.0, 14.21, 8.41], ["Ta", 3.07, 12.42, 6.05], ["Ta", 4.61, 11.56, 8.4], ["Ta", 3.06, 12.44, 10.86], ["Ta", 4.62, 11.55, 13.22], ["Ta", 3.07, 12.44, 15.66], ["Ta", 12.3, 3.56, 8.41], ["Ta", 1.53, 15.09, 10.87], ["Ta", 3.07, 14.21, 13.22], ["Ta", 7.68, 9.76, 1.24], ["Ta", 9.22, 8.88, 3.6], ["Ta", 10.75, 4.44, 10.85], ["Ta", 6.16, 8.88, 3.6], ["Ta", 9.21, 7.1, 6.04], ["Ta", 10.77, 6.22, 8.41], ["Ta", 9.21, 7.1, 10.86], ["Ta", 4.61, 11.54, 3.6], ["Ta", 7.67, 9.76, 6.04], ["Ta", 9.23, 8.89, 8.41], ["Ta", 7.68, 9.77, 10.86], ["Ta", 9.23, 8.89, 13.22], ["Ta", 7.68, 9.77, 15.67], ["Ta", 3.07, 14.22, 8.42], ["Ta", 6.14, 12.42, 6.05], ["Ta", 7.69, 11.55, 8.41], ["Ta", 6.14, 12.43, 10.86], ["Ta", 7.69, 11.55, 13.23], ["Ta", 6.14, 12.44, 15.67], ["Ta", 7.7, 11.56, 18.04], ["Ta", 4.6, 15.09, 6.05], ["Ta", -3.07, 3.57, 8.41], ["Ta", 4.61, 15.1, 10.86], ["Ta", 6.16, 14.22, 13.22], ["Ta", 12.29, 7.1, 6.04], ["Ta", 13.84, 6.22, 8.41], ["Ta", -6.14, 7.11, 10.85], ["Ta", -4.6, 6.22, 13.2], ["Ta", 12.29, 7.1, 10.86], ["Ta", 7.69, 11.55, 3.61], ["Ta", 1.53, -0.89, 6.03], ["Ta", 3.09, -1.76, 8.4], ["Ta", 10.75, 9.77, 10.86], ["Ta", 3.08, -1.76, 13.21], ["Ta", 0.0, 1.77, 6.04], ["Ta", 1.55, 0.9, 8.4], ["Ta", 0.0, 1.78, 10.85], ["Ta", 1.55, 0.91, 13.22], ["Ta", 0.01, 1.79, 15.66], ["Ta", -4.6, 6.23, 8.41]]}, "notes_on_the_results": {"doubts": ["In r²SCAN, PBEsol and LDA a higher range of η moves the value by over 20%."]}, "run_times": ["relaxations with the learned potential PET-MAD, and not DFT, 4 runs (198 atoms): 33 to 36 s each on 4 vCPUs (AMD EPYC, Intel Xeon).", "PBEsol relaxation, in VASP, 4 runs (198 atoms): 1,834 to 3,082 s each on 32 vCPUs (AMD EPYC, Intel Xeon).", "r²SCAN single point with optical matrix elements, in VASP, 6 runs (198 atoms): 1,182 to 4,669 s each on 32 vCPUs (AMD EPYC, Intel Xeon).", "PBEsol single point with optical matrix elements, in VASP, 6 runs (198 atoms): 949 to 2,203 s each on 32 vCPUs (AMD EPYC, Intel Xeon).", "LDA single point with optical matrix elements, in VASP, 6 runs (198 atoms): 1,019 to 2,794 s each on 32 vCPUs (AMD EPYC)."]}